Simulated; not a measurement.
{"formula": "TaNb6Sb", "space_group": "Amm2", "property": "plasma frequency and Fermi velocity", "method": {"name": "r²SCAN", "program": "The DFT code and BoltzTraP2 26.3.1", "known_error": "In our tests on 28 metals, its plasma frequencies missed the measured ones by 13% in the median and were mostly too high, most of all in the magnets Fe and FeSn, at 1.7 and 2.6 times the measured."}, "notes": ["BoltzTraP2 interpolated the bands from 622 irreducible k-points. The sums over the Fermi surface are at 300 K, without spin–orbit coupling. The plasma frequency is Drude's, unscreened. All electrons are taken to have one mean free path λ, which isn't calculated. Correlations that make electrons heavier are left out."], "caution": "The crystal's structure or ground state is in some doubt; see the notes after the results.", "values": {"plasma_frequency_eV": 3.65, "rms_fermi_velocity_1e5_m_per_s": 3.5, "resistivity_times_mean_free_path_1e-16_ohm_m2": 14.4, "lowest_plasma_frequency_eV": 2.9, "highest_plasma_frequency_eV": 4.49, "resistivity_times_mean_free_path_along_best_axis_1e-16_ohm_m2": 9.58, "resistivity_times_mean_free_path_along_worst_axis_1e-16_ohm_m2": 21.0}, "structure": {"cell": {"a": 4.714, "b": 6.622, "c": 9.382}, "sites": [["Ta", "2a", 0, 0, 0], ["Nb", "2a", 0, 0, 0.4847], ["Nb", "2b", 0.5, 0, 0.744], ["Nb", "4d", 0, 0.2302, 0.7424], ["Nb", "4e", 0.5, 0.2502, 0.9937], ["Sb", "2b", 0.5, 0, 0.2438]], "relaxed_in": "r²SCAN", "starting_structure": "a calculated one from the Alexandria database"}, "ground_state": {"method": "r²SCAN", "program": "dft", "energy_above_hull_meV_per_atom": 76, "magnetic_order": "none"}, "notes_on_the_results": {"notes": ["The plasma frequency is 4.49 eV along b, 3.36 along c and 2.90 along a, with a root mean square of 3.65. On their own k-mesh, these sums have 0.76 states per eV and atom at the Fermi level.", "The resistivity times λ is 9.58 × 10⁻¹⁶ Ω m² along b, 17.9 along c and 21.0 along a, with a harmonic mean of 14.4.", "The remaining notes are on the crystal's structure and ground state.", "The crystal lies 76 meV per atom above another structure of this formula, one built by analogy with a form of TaNb₆Sn, in space group Pm-3."]}, "run_times": {"this_property": ["r²SCAN single point with band energies (8 atoms, 288 k-points, bands at 96 k-points): 43 s on 4 vCPUs (Intel Xeon).", "r²SCAN single point with band energies, 4 runs (8 atoms, 288 k-points): from 16 s (bands at 234 k-points) to 37 s (bands at 320 k-points) on 16 vCPUs (Intel Xeon), summing to 1.8 min.", "BoltzTraP2, band interpolation and Boltzmann transport, 3 runs (8 atoms, 7 bands): from 5 s (96 irreducible k-points) to 6 s (622 irreducible k-points) on 4 vCPUs (Intel Xeon), summing to 16 s.", "Together these used 32 vCPU-minutes."]}}